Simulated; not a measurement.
{"formula": "YCuSb2", "space_group": "P4/nmm", "property": "phonon-limited electrical resistivity", "method": {"name": "Harmonic phonons and their coupling to the electrons by linear response in r²SCAN, without spin–orbit coupling, and then the Boltzmann equation, whose result our own script scales to the converged plasma energy", "program": "dft", "known_error": "In our tests it gave 0.35 to 1.6 times the measured resistivities of 37 compounds, and typically 0.85 times."}, "notes": ["The mesh of phonons stands for a supercell 12 Å wide. The electrons' smearing of 0.4 eV, with which the phonons were calculated, can hide a weak charge-density wave. For the sums over the Fermi surface, the phonons and their coupling were interpolated onto a much denser mesh.", "The resistivity that is given without an axis is the inverse of the conductivity's mean over directions, the mean free path is a mean too, and the plasma energy a root mean square.", "In our tests on 20 superconductors, λ in r²SCAN was typically 1.5 times the value inferred from experiment."], "caution": "Some of these results are doubtful; see the notes after them.", "values": {"resistivity_300K_microohm_cm": 21, "resistivity_by_axis_300K_microohm_cm": {"a": 15, "c": 110}, "resistivity_rise_300K_percent_per_K": 0.35, "resistivity_77K_microohm_cm": 3.9, "resistivity_of_8nm_wire_along_best_of_three_axes_300K_microohm_cm": 35, "current_weighted_mean_free_path_300K_nm": 9.6, "drude_lifetime_300K_fs": 9.1, "electronic_thermal_conductivity_by_wiedemann_franz_300K_W_per_m_K": 36, "plasma_energy_eV": 5.1, "plasma_energy_by_axis_eV": {"a": 6.0, "c": 2.2}, "root_mean_square_fermi_speed_1e6_m_per_s": 0.85, "states_of_both_spins_at_fermi_level_per_eV_per_atom": 0.32, "electron_phonon_coupling_lambda": 0.43, "transport_electron_phonon_coupling": 0.49, "phonon_energy_below_which_half_of_the_transport_coupling_lies_meV": 14, "phonon_energy_below_which_half_of_the_resistivity_at_77K_lies_meV": 12}, "structure": {"origin_choice": 2, "cell": {"a": 4.256, "c": 10.103}, "sites": [["Y", "2c", 0.25, 0.25, 0.2523], ["Cu", "2a", 0.75, 0.25, 0], ["Sb", "2b", 0.75, 0.25, 0.5], ["Sb", "2c", 0.25, 0.25, 0.8426]], "relaxed_in": "r²SCAN", "starting_structure": "a calculated one from the Materials Project"}, "ground_state": {"method": "r²SCAN", "program": "dft", "energy_above_hull_meV_per_atom": 0, "magnetic_order": "none"}, "notes_on_the_results": {"notes": ["In μΩ cm, the resistivity is 1207 times the transport coupling, λ_tr, over the square of the plasma energy in eV, times 0.98 for how fully 300 K excites the phonons, and times 0.93 for the rest: the current favours the states that scatter least, and the bands change within kT of the Fermi level. The rise with temperature and the value at 77 K are by Ziman's formula, which at 77 K lay 10 to 80% above the full Boltzmann equation in our tests.", "The wire is a square one along a, the best of three directions at right angles, whose walls scatter every electron diffusely. Wires in other directions may differ: in our two tests on cubic metals, they gave up to 7% more in NiAl, and about twice as much in ReO₃.", "The mean free path isn't scaled to the converged plasma energy, and its convergence with the mesh for the Fermi surface wasn't checked. With an eighth of the points on the mesh for the Fermi surface, the resistivity comes out within 1%, and the wire's differs by under 1%. The full mesh's density of states is within 3% of the converged one. The phonons' own mesh wasn't refined. At q = (0, 0, 0.5), q = (0.5, 0, 0.5) and q = (0.5, 0.5, 0.5) in the reciprocal axes of the cell that is given, where a distortion would double the primitive cell, the phonons are merely interpolated, so an instability there could be missed."]}, "run_times": {"this_property": ["r²SCAN single point, 2 runs (8 atoms): 8 s (64 k-points) and 21 s (486 k-points) on 4 vCPUs (Intel Xeon).", "r²SCAN relaxation (8 atoms, 216 k-points, 2 steps): 17 s on 4 vCPUs (Intel Xeon).", "r²SCAN DFPT electron–phonon coupling with its ground state, Boltzmann resistivity and Eliashberg equations (8 atoms, 216 k-points, 8-point q-mesh, 4,096-point fine k- and q-mesh): 23 min on 60 vCPUs (Intel Xeon).", "Together these used 23 vCPU-hours."]}}